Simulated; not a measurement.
{"formula": "Cu17Mg7O24", "space_group": "Pmm2", "property": "relaxed structure and formation energy", "method": {"name": "r²SCAN+U (U = 3 eV on Cu)", "program": "dft", "known_error": "On oxides, oxysalts and halides of mono- and divalent Cu in our tests, each left out of the fit of its elements' energies, it missed measured formation enthalpies by 0.02 eV per atom on average. Its competing phases and elements may have used any of our builds. Put on one zero, their energies agreed within 0.13 meV per atom in nine of ten, but about one magnetic run in fifty ended in another state."}, "notes": ["A learned potential took the relaxation's first steps, and DFT finished it. No distortion of lower symmetry was looked for, except any that an order of spins or orbitals brings, so the crystal may be unstable against one.", "The hull is built from a list of measured and predicted phases of these elements, in the same method. Most of those were relaxed by a learned potential and then loosely by DFT, which in a few left the potential's cell as it was.", "The energies of the metals with a U, and of O₂, F₂ and Cl₂, each have a shift that is fitted to measured formation enthalpies.", "A label such as Cu1 counts that element's sites, in the structure's order.", "The formation energy is relative to Cu's fitted energy, hcp Mg and O₂'s fitted energy.", "Our list of phases has no other structure of this formula, so none was compared.", "The relaxed crystal is itself among the listed phases, one from the Materials Project.", "In our tests on ten oxides and oxychlorides of divalent Cu, the gap in r²SCAN with a U missed measured ones by 0.4 eV on average, and was from 1.0 too narrow to 0.4 too wide.", "r²SCAN+U can choose the wrong magnetic order, or give one to a crystal that really has none."], "caution": "Some of these results are doubtful; see the notes after them.", "structure": {"cell": {"a": 7.983, "b": 9.368, "c": 6.37}, "sites": [["Cu", "1a", 0, 0, 0], ["Cu", "2g", 0, 0.3369, 0.0987], ["Cu", "2g", 0, 0.3368, 0.5932], ["Cu", "2h", 0.5, 0.3361, 0.0983], ["Cu", "2h", 0.5, 0.3364, 0.6009], ["Cu", "4i", 0.248, 0.1642, 0.7726], ["Cu", "4i", 0.2498, 0.1642, 0.2739], ["Mg", "1a", 0, 0, 0.499], ["Mg", "1c", 0.5, 0, 0.5007], ["Mg", "1c", 0.5, 0, 1.0007], ["Mg", "2f", 0.2497, 0.5, 0.8707], ["Mg", "2f", 0.2507, 0.5, 0.3702], ["O", "1b", 0, 0.5, 0.4115], ["O", "1b", 0, 0.5, 0.9143], ["O", "1d", 0.5, 0.5, 0.4162], ["O", "1d", 0.5, 0.5, 0.9153], ["O", "2e", 0.2423, 0, 0.9571], ["O", "2e", 0.2504, 0, 0.4564], ["O", "2g", 0, 0.1566, 0.7377], ["O", "2g", 0, 0.1593, 0.2554], ["O", "2h", 0.5, 0.1529, 0.2434], ["O", "2h", 0.5, 0.1525, 0.7487], ["O", "4i", 0.2509, 0.3462, 0.6259], ["O", "4i", 0.2504, 0.3459, 0.1255]], "relaxed_in": "r²SCAN+U (U = 3 eV on Cu)", "before_relaxation": {"source": "a calculated one from the Materials Project", "space_group": "Pmm2", "cell": {"a": 8.088, "b": 9.428, "c": 6.473}, "sites": [["Cu", "1a", 0, 0, 0], ["Cu", "2g", 0, 0.3362, 0.0928], ["Cu", "2g", 0, 0.3357, 0.585], ["Cu", "2h", 0.5, 0.3354, 0.0933], ["Cu", "2h", 0.5, 0.3352, 0.5937], ["Cu", "4i", 0.2488, 0.1648, 0.7624], ["Cu", "4i", 0.2497, 0.1648, 0.2633], ["Mg", "1a", 0, 0, 0.4951], ["Mg", "1c", 0.5, 0, 0.4928], ["Mg", "1c", 0.5, 0, 0.9921], ["Mg", "2f", 0.2496, 0.5, 0.8624], ["Mg", "2f", 0.2508, 0.5, 0.3625], ["O", "1b", 0, 0.5, 0.4112], ["O", "1b", 0, 0.5, 0.9165], ["O", "1d", 0.5, 0.5, 0.4163], ["O", "1d", 0.5, 0.5, 0.9169], ["O", "2e", 0.2444, 0, 0.9352], ["O", "2e", 0.2499, 0, 0.438], ["O", "2g", 0, 0.1586, 0.7335], ["O", "2g", 0, 0.1595, 0.2491], ["O", "2h", 0.5, 0.1523, 0.2361], ["O", "2h", 0.5, 0.1523, 0.7406], ["O", "4i", 0.2489, 0.3463, 0.6177], ["O", "4i", 0.25, 0.3463, 0.1175]]}}, "values": {"formation_energy_eV_per_atom": -1.437, "energy_above_hull_meV_per_atom": 27, "band_gap_eV": 1.28, "density_g_per_cm3": 5.7, "volume_Å3_per_atom": 9.92, "magnetic_order": "ferrimagnetic", "kind_of_order_is_decided_in_this_method": true, "net_moment_μB_per_formula_unit": 1.0, "dimensions_of_bonding": 3, "is_polar": true, "nearest_neighbours_Å": {"Cu–O": 1.92, "Mg–O": 2.01}, "neighbours": {"Cu1": "6 O (2 at 1.95, 2 at 2.21 and 2 at 2.22 Å, the nearest two 164° apart) [CuO₆ octahedron, uneven bonds, angles 83 to 96°]", "Cu2 and Cu5": "5 O (4 at 1.93 to 2.01 and 1 at 2.51 to 2.52 Å) [distorted CuO₅ square pyramid; 1 more O at 2.85 Å]", "Cu3": "6 O (4 at 1.92 to 2.02 and 2 at 2.55 to 2.72 Å) [CuO₆ octahedron, uneven bonds, angles 81 to 98°]", "Cu4, Cu6 and Cu7": "6 O (4 at 1.93 to 2.02 and 2 at 2.54 to 2.82 Å) and 2 Cu at 2.80 Å [CuO₆ octahedron, uneven bonds, angles 81 to 99°]", "Mg1, Mg2, Mg3, Mg4 and Mg5": "6 O at 2.01 to 2.18 Å [MgO₆ octahedron, angles 82 to 97°]", "O1, O3, O4 and O6": "4 Cu (2 at 1.92 to 1.93 and 2 at 2.51 to 2.54 Å) and 2 Mg at 2.01 to 2.02 Å", "O2": "4 Cu (2 at 1.93 and 2 at 2.55 Å) and 2 Mg at 2.01 Å", "O5": "5 Cu (2 at 1.94, 1 at 1.95 and 2 at 2.54 Å) and 1 Mg at 2.08 Å", "O7": "4 Cu (1 at 1.92, 2 at 1.99 and 1 at 2.22 Å) and 1 Mg at 2.11 Å", "O8": "5 Cu (4 at 1.94 to 2.21 and 1 at 2.72 Å) and 1 Mg at 2.15 Å", "O9": "3 Cu (1 at 1.95 and 2 at 2.01 Å) and 2 Mg at 2.11 and 2.18 Å", "O10, O11 and O12": "4 Cu (3 at 1.94 to 2.02 and 1 at 2.81 to 2.82 Å) and 2 Mg at 2.12 to 2.17 Å"}, "shortest_distances_of_other_pairs_Å": {"Cu–Mg": 2.89, "Mg–Mg": 3.18}, "lowest_mixture_of_other_formulas": [{"formula": "CuO", "space_group": "C2/c", "share_of_atoms": 0.708, "formation_energy_eV_per_atom": -0.813, "structure_is_from": "the Materials Project"}, {"formula": "MgO", "space_group": "Fm-3m", "share_of_atoms": 0.292, "formation_energy_eV_per_atom": -3.047, "structure_is_from": "the Materials Project"}], "energy_above_that_mixture_meV_per_atom": 27}, "notes_on_the_results": {"notes": ["Through its 5 to 6 O, each Cu shares edges with 4 to 8 Cu and 2 to 5 Mg, and corners with 5 to 8 Cu (Cu–O–Cu 84 to 175°) and 0 to 2 Mg. Through its 6 O, each Mg shares edges with 8 to 12 Cu and 0 to 2 Mg, and corners with 2 to 6 Cu and 0 to 2 Mg (Mg–O–Mg 163 to 165°).", "Occupations of the d shells' natural orbitals, out of 1 for each spin, with U = 3 eV on Cu: Cu1, majority 1.00 × 3, 0.99 × 2 and minority 1.00 × 4, 0.31; Cu2, majority 1.00 × 3, 0.99, 0.98 and minority 1.00 × 3, 0.98, 0.39; Cu3, majority 1.00 × 3, 0.99, 0.98 and minority 1.00 × 3, 0.98, 0.40; Cu4, majority 1.00 × 3, 0.99, 0.98 and minority 1.00 × 3, 0.98, 0.40. Other sites are left out.", "The electrons with a U may settle in several states, and this is the lowest that a search found in this cell.", "Whether the band gap is direct is left open, since the calculated cell is nearly 4 copies of a smaller one, whose bands it folds together."]}, "run_times": {"relaxation_and_ground_state": ["The learned potential PET-MAD, first guess at the structure, which DFT may not use (48 atoms): 15 s on 4 vCPUs (AMD EPYC).", "r²SCAN+U single point, 78 runs: from 19 s (48 atoms, 12 k-points, spin-polarised, light settings) to 3.5 min (96 atoms, 48 k-points, spin-polarised) on 16 vCPUs (AMD EPYC), summing to 84 min.", "r²SCAN+U search for the lowest filling of the orbitals, 2 runs (48 atoms, 8 k-points, spin-polarised, light settings): 90 s to 4.5 min each on 4 vCPUs (AMD EPYC).", "r²SCAN+U relaxation, 3 runs (spin-polarised): from 80 s (48 atoms, 24 k-points, 6 steps) to 2.0 min (96 atoms, 12 k-points, 6 steps) on 16 vCPUs (AMD EPYC), summing to 5.3 min.", "r²SCAN+U single point with band energies, 2 runs (48 atoms, 96 k-points, spin-polarised): 2.2 min (bands at 10 k-points) and 3.0 min (bands at 76 k-points) on 16 vCPUs (AMD EPYC).", "Together these used 26 vCPU-hours."]}}